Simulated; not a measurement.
{"formula": "BiOI", "space_group": "P4/nmm", "property": "lattice thermal conductivity", "of": {"temperature_K": 600}, "method": {"name": "the phonons' Boltzmann equation with three-phonon, four-phonon and isotope scattering, and wave-like tunnelling between branches, on forces from r²SCAN+rVV10", "program": "The DFT code, phono3py 4.13 and FourPhonon 1.3, with our own scripts for the force constants", "known_error": "In our tests near 300 K, some in PBEsol, crystals that were too anharmonic for this method or had imaginary modes came out at 0.3 to 4 times the measured value."}, "notes": ["Wavevectors q are in the reciprocal axes of the conventional cell.", "The vibrations are calculated without spin–orbit coupling, which can shift them with such heavy atoms.", "The remaining notes are on the crystal's structure and ground state.", "The gap in r²SCAN+rVV10 is typically 20 to 30% too narrow, by our tests.", "With spin–orbit coupling a gap in r²SCAN+rVV10 is usually too narrow, so it needn't be nearer the real one than the gap without."], "caution": "Some of these results are doubtful; see the notes after them.", "structure": {"origin_choice": 2, "cell": {"a": 3.99, "c": 9.239}, "sites": [["Bi", "2c", 0.25, 0.25, 0.1319], ["O", "2a", 0.75, 0.25, 0], ["I", "2c", 0.25, 0.25, 0.6689]], "relaxed_in": "r²SCAN+rVV10", "starting_structure": "a measured one from the Crystallography Open Database"}, "values": {"conductivity_W_per_m_K": null}, "ground_state": {"method": "r²SCAN+rVV10", "program": "dft", "energy_above_hull_meV_per_atom": 0, "magnetic_order": "none"}, "notes_on_the_results": {"notes": ["The conductivity isn't settled, since at 600 K the calculated widths of its phonons are on average 9.8% of their frequencies, and we trust this perturbation theory only up to 8%. The fitted force constants give no imaginary phonon.", "The solution itself came to 1.25 W/(m K), as a mean over directions. That and the figures below may be far off, and count as no values. In our tests, crystals that were too anharmonic mostly came out at 0.4 to 0.9 times their measured conductivities, but CuI at 4 times. The force constants were fitted to the forces in 108 randomly displaced supercells, with Born charges found by perturbation theory with r²SCAN.", "By direction, the solution came to 1.72 W/(m K) in the plane of a and b, and 0.31 along c. The lowest isn't settled, since much of it is tunnelling between modes, which this method overestimates across weakly bound layers or chains.", "The heat capacity is 1.65 MJ/(m³ K). In displacements as large as classical thermal motion's, the cubic forces are 24% of the harmonic ones. The strongest bonds set that figure, which says little of a loosely held atom. Over all the modes, most of which carry little heat, the phonons' widths are on average 9.8% of their frequencies. Four-phonon collisions make 23% of the scattering of those that carry the heat.", "Half of the heat is carried by phonons below 40 cm⁻¹, and nine tenths below 250, in a spectrum that reaches 494 and whose widest gap runs from 155 to 231. Half is carried by free paths of over 8.2 nm, in modes that hold 2.3% of the heat capacity. Half is carried by phonons that are faster than 1.7 km/s, and half by those that live longer than 5.1 ps. These medians follow whichever modes still carry the heat, so more scattering can raise them.", "By frequency, in steps of 50 cm⁻¹ from zero, the shares of the heat are 61, 25, 4, 0, 1, 3 and 4%, with 3% above 350. By branch, counted from the lowest at each wavevector, the first 6 carry 19, 19, 30, 3, 3 and 2%, and the other 12 together 23%.", "These are the 8 modes with the largest shares of the heat on this mesh of 2,023 wavevectors, each with its number of equivalent wavevectors, its frequency, speed and lifetime, and their joint share: branch 3 at q = (1/17, 0, 0), ×4, 18 cm⁻¹, 3.5 km/s, 27 ps, 3.1%; branch 3 at q = (1/17, 0, 1/7), ×8, 19 cm⁻¹, 3.1 km/s, 15 ps, 2.5%; branch 3 at q = (2/17, 1/17, 1/7), ×16, 40 cm⁻¹, 3.1 km/s, 8.4 ps, 2.0%; branch 3 at q = (1/17, 1/17, 1/7), ×8, 27 cm⁻¹, 3.4 km/s, 9.6 ps, 1.6%; branch 3 at q = (2/17, 1/17, 3/7), ×16, 40 cm⁻¹, 2.6 km/s, 9.9 ps, 1.6%; branch 3 at q = (2/17, 1/17, 2/7), ×16, 40 cm⁻¹, 2.8 km/s, 8.2 ps, 1.5%; branch 2 at q = (1/17, 0, 0), ×4, 12 cm⁻¹, 2.3 km/s, 28 ps, 1.4%; branch 3 at q = (2/17, 0, 1/7), ×8, 35 cm⁻¹, 3.1 km/s, 11 ps, 1.4%. The modes nearest Γ also stand for the longer waves that the mesh misses, so their shares, and those of the lowest frequencies, depend on the mesh. The four-phonon rates are sampled at random, so the lifetime and share of a mode that is scattered mostly that way can be far off.", "It would be 38% higher without four-phonon scattering, the same with one isotope of each element, and 3% lower by relaxation times, which treat every collision as resisting the flow. Tunnelling between modes gives 13% of it, or 0.16 W/(m K), which is left out of the shares of the heat above. Our own correction for the longest sound waves, which phono3py's mesh samples poorly, gives 6% of the conductivity. In grains of 100 nm, whose walls scatter every phonon, it is 1.09 W/(m K), or 87% as much. That includes 0.16 W/(m K) of tunnelling, which was calculated again with the walls' scattering added to the modes' widths. Of the heat in those grains, tunnelling aside, half is carried below 47 cm⁻¹ and nine tenths below 277, and the lowest three branches carry 63%. Tunnelling isn't calculated again for the mean values without four-phonon scattering and with one isotope of each element, but is held at 0.16 W/(m K).", "By the fitted force constants, the lowest optical mode at Γ is 47 cm⁻¹, moving the atoms mostly perpendicular to c, with 61% of its kinetic energy on I and 38% on Bi; and the lowest mode of the waves that double the cell, at Z, is 13 cm⁻¹, moving the atoms mostly perpendicular to c, with 78% of its kinetic energy on Bi and 19% on I. Under 40 cm⁻¹ the fit can be off by tens of cm⁻¹, and can hide a weak instability. A mode can be low because its atoms are heavy, so these shares needn't show which atom is held most loosely.", "At 600 K its phonons are strongly damped. Heat then also shifts their frequencies, which is left out, and can change the value by a third or more.", "A separate calculation of its harmonic spectrum, by frozen waves, found no imaginary mode at its own wavevectors."]}, "run_times": {"this_property": ["Drawing of randomly displaced supercells: 1 s on 4 vCPUs (AMD EPYC).", "r²SCAN+rVV10 single point, 100 runs: from 12 s (18 atoms, 12 k-points) to 45 s (30 atoms, 8 k-points) on 4 vCPUs (AMD EPYC), summing to 42 min.", "r²SCAN+rVV10 single point, 12 runs: from 11 s (18 atoms, 36 k-points) to 27 s (30 atoms, 3×3×3 k-mesh) on 16 vCPUs (AMD EPYC), summing to 3.1 min.", "r²SCAN DFPT permittivity and Born charges with their ground state (6 atoms, 100 k-points, further k-points of its own for the field's response): 31 s on 4 vCPUs (AMD EPYC).", "phono3py and FourPhonon, phonon Boltzmann transport with three-phonon scattering and randomly sampled four-phonon processes, after a fit of force constants to given forces (6 atoms, 2,023 three-phonon q-points): 3.3 min on 16 vCPUs (AMD EPYC).", "Together these used 4.5 vCPU-hours."]}}